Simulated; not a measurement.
{"formula": "Y4Se7S", "space_group": "P1", "property": "spin–orbit splittings at the band edges", "method": {"name": "r²SCAN with spin–orbit coupling", "program": "dft", "known_error": "In our tests on 11 semiconductors with no atom heavier than tellurium, r²SCAN's split-off energies were typically 5% under the measured ones (in Carrier and Wei, arXiv:cond-mat/0403409), while its gaps are usually too narrow, and its spin splittings have had only one test against measurement (Sakano et al., arXiv:1205.3005)."}, "notes": ["The bands, and so the gap, were made self-consistent with spin–orbit coupling, with no atom moved.", "Coordinates of k are in the reciprocal axes of the conventional cell."], "caution": "Some of these results are doubtful; see the notes after them.", "values": {"r²SCAN_gap_without_the_coupling_eV": 0.16, "r²SCAN_gap_with_the_coupling_eV": 0.16, "valence_top_at": "zone-boundary point k = (0.5, 0.5, −0.5)", "conduction_bottom_at": "Γ", "valence_spin_splitting_meV": 0, "valence_spin_splitting_coefficient_α_eV_Å": 0.23, "conduction_spin_splitting_meV": 0, "conduction_spin_splitting_coefficient_α_eV_Å": "under 0.05"}, "structure": {"cell": {"a": 4.058, "b": 8.234, "c": 8.212, "alpha": 90.2, "beta": 90.03, "gamma": 89.95}, "sites": [["Y", "1a", 0, 0, 0], ["Y", "1a", 0.048, 0.4998, 0.0102], ["Y", "1a", 0.4837, 0.7602, 0.56], ["Y", "1a", 0.5585, 0.2475, 0.5589], ["Se", "1a", 0.0297, 0.5008, 0.6534], ["Se", "1a", 0.0865, 0.2452, 0.2865], ["Se", "1a", 0.4632, 0.0058, 0.2798], ["Se", "1a", 0.5132, 0.753, 0.9127], ["Se", "1a", 0.5291, 0.2503, 0.9126], ["Se", "1a", 0.578, 0.5081, 0.282], ["Se", "1a", 0.9532, 0.7476, 0.2858], ["S", "1a", 0.0103, 0.0001, 0.6514]], "relaxed_in": "r²SCAN", "starting_structure": "a guess, made by putting other elements into another crystal's structure, and relaxing or resizing it with learned potentials"}, "ground_state": {"method": "r²SCAN", "program": "dft", "energy_above_hull_meV_per_atom": 34, "magnetic_order": "none"}, "notes_on_the_results": {"notes": ["r²SCAN's gap with the coupling, 0.16 eV, is well under HSE06's with spin–orbit coupling, 0.43, which can make the spin splittings many times too large.", "Without the coupling, neither edge is a threefold level that lies clear of the other bands, so no split-off energy is given.", "Spins at the valence edge: the band's two branches lie within 1 meV of each other. Near the zone-boundary point k = (0.5, 0.5, −0.5) they part by 2αk, with a linear coefficient α of 0.23 eV Å along [1 −2 0] and next to nothing across it. The spins keep mostly to one axis, roughly along [1 0 0]. Their component along it makes up 100% of their squared length, with each direction of k weighted by its splitting squared. Rashba's pattern makes up 49% of the spins' squared length, with the same weights.", "Spins at the conduction edge: the band's two branches lie within 1 meV of each other. Near Γ they have no splitting that is linear in k, or one with a coefficient under 0.05 eV Å.", "The remaining notes are on the crystal's structure and ground state.", "In r²SCAN, a gap as narrow as this crystal's is often half the real one, or less."]}, "run_times": {"this_property": ["r²SCAN+SOC single point with band energies (12 atoms, 60 k-points, with a search for the band edges over many further k-points): 81 s on 16 vCPUs (AMD EPYC)."]}}